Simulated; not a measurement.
{"material": "amorphous W₇₁Zr₂₉", "nominal_atomic_percent": {"W": 71.0, "Zr": 29.0}, "how_its_cells_were_made": "The learned potential PET-MAD-S 1.6 cooled 6 melts of about 100 atoms (starting temperature 2900 to 3200 K) at 23 to 25 K/ps, with its pressure corrected to DFT's, to 45% of their starting temperature, and then to 300 K in a few ps. VASP, in r²SCAN at one k-point, without spin, then relaxed each glass's atoms and volume at 0 K. So fast a quench leaves more disorder than a real glass has, and the composition may really crystallise or unmix.", "cells": 6, "density": {"method": "The volume that VASP's r²SCAN gave after the learned potential's quench.", "known_error": "Against 31 measured amorphous metals it was 3% high on average, and its root-mean-square error in a change was 9%.", "g_per_cm3": 14.2}, "resistivity": {"method": "Calculated by the Kubo–Greenwood formula, in r²SCAN without spin, by our plane-wave PAW DFT code, at 500 eV on a shifted 3×3×3 mesh. The formula's delta function is broadened to a half-width of 0.1 eV at 1/e of its height. The cells' conductivities are averaged over the axes and then over the cells. The structure is VASP's relaxed one, with no thermal motion, so the temperature enters only by the Fermi function. Spin–orbit coupling, localisation beyond the cell, and a real sample's impurities, voids and surfaces are left out.", "known_error": "It narrowly missed our bar on 93 measured amorphous metals with under 40% of Mn, Fe and Co. It was about 10% low on average, and the root-mean-square error of the logarithm was 26% (32% among films), against 53% for one constant. By a split made afterwards, the 71 that are based on transition metals give 21% against 28%, with 83% of clearly different pairs in the right order, where our bar is 85%. All ten that measure over 300 µΩ cm came out at 0.4 to 0.7 of that. Only one of the 93 held nitrogen, and none was a boride or phosphide of an early transition metal.", "numerical_tests": "In tests on other cells, a 4×4×4 mesh moved seven resistivities by −2 to +7%. In PBEsol, 200 atoms moved three glasses' by about 1%, and raised a better conductor's by 19%. Our own sum on VASP's matrix elements agreed within 3% in three cells, in r²SCAN and PBEsol.", "cautions": ["Some of these results are doubtful; see the notes after them."], "at_300_k_microohm_cm": 146.0, "its_standard_error_over_the_cells": 5.0, "by_cell_microohm_cm": {"1": 131.0, "2": 139.0, "3": 148.0, "4": 168.0, "5": 144.0, "6": 151.0}, "at_other_broadenings_microohm_cm": {"0.05 eV": 151.0, "0.2 eV": 143.0, "0.4 eV": 139.0}, "notes_on_the_results": {"cautions": ["In cell 1, Bragg reflections are stronger than in most of our glasses, and such partial order can lower the resistivity.", "Among the checked alloys that were calculated at 100 to 200 µΩ cm, one constant did as well as this method (22%), so a small difference from another such alloy may not be real."]}}, "thermal_conductivity": {"method": "The electrons' part is from the same Kubo–Greenwood sums, in r²SCAN without spin, by our plane-wave PAW DFT code. The vibrations' part is by the harmonic theory of Allen and Feldman, in r²SCAN without spin, by our plane-wave PAW DFT code. That relaxed the atoms of cells 1 and 2 again, and found the force constants by perturbation theory, at 500 eV and Γ with the levels smeared by 0.2 eV. They were interpolated to 4×4×4 wavevectors, and the theory's delta function was given a standard deviation of 0.45 meV. The structure is frozen at every temperature. Anharmonicity and the long free paths of sound waves are left out.", "known_error": "It failed our check on 17 totals from laboratories, with a root-mean-square error of the logarithm of 44%, against 42% for a guess from one resistivity for all. Without one paper's three Fe–Sn films, whose values are indirect, those are 27 and 39%. By a split made afterwards, the seven non-magnetic ones, all bulk glasses of Zr or Pd, give 9 and 15%, but are too few to judge by. The electrons' part has the resistivity's error. In five non-magnetic glasses the vibrations' part was 0.4 to 0.8 of what the measured total leaves after the Wiedemann–Franz law. Only room temperature was compared.", "total_at_300_k_w_per_m_k": 5.58, "electrons_part_at_300_k_w_per_m_k": 5.04, "their_lorenz_number_v2_per_k2": 2.45e-08, "vibrations_part_at_300_k_w_per_m_k": 0.55, "total_by_temperature_w_per_m_k": {"100 K": 2.12, "150 K": 3.01, "200 K": 3.87, "250 K": 4.73, "300 K": 5.58, "400 K": 7.31, "500 K": 9.05, "600 K": 10.8}}, "thermopower": {"method": "The same Kubo–Greenwood sums, in r²SCAN without spin, by our plane-wave PAW DFT code.", "known_error": "It isn't converged in the mesh or the broadening, and halving or doubling that flipped its sign in about a third of 270 alloys. In three papers' nine glasses, eight of them based on Ca or Ga, its sign was right, and its root-mean-square error was 4 µV/K, against 6 for guessing zero. It didn't follow their changes with composition.", "at_300_k_microvolt_per_k": 1.2, "its_standard_error_over_the_cells": 1.0, "at_other_broadenings_microvolt_per_k": {"0.05 eV": 0.5, "0.2 eV": 1.3}}, "density_of_states": {"method": "Our sums over the same levels, in r²SCAN without spin, by our plane-wave PAW DFT code, each broadened by exp(−x²/s²) with s = 0.15 eV, and counting both spins.", "known_error": "It wasn't checked against measurements. A measured Sommerfeld coefficient is larger than the bare one, by the electrons' coupling to vibrations and spins.", "at_the_fermi_level_per_ev_and_atom": 0.8, "bare_sommerfeld_coefficient_mj_per_k2_and_mole_of_atoms": 1.9, "by_depth_below_the_fermi_level_per_ev_and_atom": {"0.5 eV": 0.94, "1 eV": 1.08, "1.5 eV": 1.19, "2 eV": 1.27, "2.5 eV": 1.25, "3 eV": 1.01, "3.5 eV": 0.78, "4 eV": 0.78, "4.5 eV": 0.73, "5 eV": 0.58, "5.5 eV": 0.3, "6 eV": 0.15, "6.5 eV": 0.13, "7 eV": 0.09, "7.5 eV": 0.07, "8 eV": 0.05}}, "thermodynamics": {"method": "Our harmonic sums over the modes of cells 1 and 2, in r²SCAN without spin, by our plane-wave PAW DFT code, at constant volume and with no part for electrons or spins.", "known_error": "They weren't checked against measurements. They leave out anharmonicity, expansion, the glass transition and the configurational entropy.", "heat_capacity_j_per_g_k": {"100 K": 0.115, "150 K": 0.136, "200 K": 0.145, "250 K": 0.15, "300 K": 0.153, "400 K": 0.155, "500 K": 0.157, "600 K": 0.157}, "vibrational_entropy_at_300_k_j_per_k_and_mole_of_atoms": 38.3, "zero_point_energy_mev_per_atom": 25.4}, "run_times": ["r²SCAN ground state and Kubo–Greenwood sums in our DFT code, 6 runs (100 atoms): 314 to 386 s each on 16 vCPUs (AMD EPYC).", "r²SCAN relaxation, perturbation theory and Allen–Feldman sums in our DFT code, 2 runs (100 atoms): 869 to 1,029 s each on 16 vCPUs (AMD EPYC)."]}